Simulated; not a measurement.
{"property": "formation energy and charge levels of a defect in a 2D semiconductor or insulator", "host": "monolayer GaS (GaSe type)", "formula": "GaS", "defect": "Sn on a site of Ga beside an adatom of H", "symbol": "Sn_Ga–H_ad", "series": ["Atoms on a site of Ga, beside an adatom of H, in monolayer GaS, with what is put in changing", "Monolayers with Sn on the site of a cation beside H as an adatom, with the host changing"], "method": "Plane-wave PAW DFT in our DFT code, on a free-standing monolayer that repeats only in its plane, with no symmetry and no vibrations. r²SCAN+rVV10 made 106 rough relaxations in a cell of 48 sites at one k-point, from different sites, remade bonds, random moves and net spins, and from the lowest neutral shapes among 120 relaxations in a learned potential. The search had no starts from the learned potential PET-MAD. In 3,051 other cases its starts gave a neutral form over 0.1 eV (4% of a typical gap) below the other first starts' in 1.0%, and such a form of another defect in 2.4%. That test covered only neutral states. r²SCAN+rVV10 relaxed the lowest few at each charge in the main cell of 144 sites at Γ, and HSE06, which has no dispersion here, relaxed the lowest few of those, and each charge's shape at the next. r²SCAN+rVV10 also tried HSE06's lowest. rev-vdW-DF2 relaxed only r²SCAN+rVV10's lowest, or failing that HSE06's. Each of these three functionals has its own lattice, which is held. Forces were brought under 0.025 eV/Å. The charges from −2 to +2 were tried. The screened hybrid is a single point on HSE06's structure. It is r²SCAN with a share of exact exchange that follows the sheet's calculated screening, from 15% at short range to 100% at long range. Spin–orbit coupling is only in the values that name it, which are single points with any moment along the normal. Each listed charge's lowest state in the main cell was tested by our DFT code's search for lower electronic states. A charged cell is corrected to a lone defect by our own form of the dielectric-slab correction (after Komsa and others, Phys. Rev. X 4, 031044), with r²SCAN+rVV10's static polarisabilities and the far atoms' potentials.", "lab_check_and_known_error": "This kind missed its lab check for levels, sites and ionisation energies, and passed it for the type of doping. The levels were measured by tunnelling in Mo and W dichalcogenides on substrates, while these sheets are free, and are themselves uncertain by 0.1 to 0.35 eV. With spin–orbit shifts added, HSE06's one-electron levels missed 21 measured depths by 0.30 eV on average (14% of the gap, against a mark of 10%), mostly by being shallower, and ordered 87% of clearly different pairs rightly. Its charge transition levels missed 12 by 0.29 eV (15%), the screened hybrid's by 0.27 (14%), and both ordered only 55% rightly. HSE06 had the measured type of doping in 24 of 26 cases, and the site, shape or spin in 10 of 14, some of them measured on thicker crystals, and two hosts' ionisation energies missed by 3% on average. Before doubtful measurements were set aside those were 25 of 29, 10 of 15 and, for three hosts, 6%. No formation energy was checked against a measurement. In r²SCAN+rVV10, and mostly in Mo and W dichalcogenides, a cell about twice as large moved formation energies and levels by 0.02 eV on average (under 1% of the mean energy or gap), though a shallow carrier's can move by 0.2. In that functional VASP repeated 49 formation energies to 0.02 eV on average (0.7% of their mean size), and 99 levels to under 0.01 eV (0.3% of the gap). In 59 cases from across this kind, a search with three times the starts found an HSE06 state that was over 0.1 eV lower (4% of a typical gap) at 10 of 195 charges, by up to 0.85 eV, though at none in a Mo or W dichalcogenide.", "definitions": "A defect counts as named while its guests stay near their sites and no other atom leaves its own by most of a bond. Other defects of the same atoms, such as swaps, weren't searched in full. Charge transition levels are thermodynamic, between the lowest shapes and spins found at each charge, and include the weakly screened energy of charging a sheet in vacuum. Of the band gaps, only the screened hybrid's and G₀W₀'s have that energy too, so a level just beyond another method's edge (a negative depth) can be inside a free sheet's gap. The screened hybrid's depths can be a few tenths of an eV too large, as its gap is mostly wider than G₀W₀'s and lacks spin–orbit coupling. A substrate or a dielectric would narrow the gap, and make donors and acceptors shallower. A carrier spreads over the cell if its mean weight on the outer half of the atoms is over 60% of that on all. A charge that is only such a carrier isn't counted, and a method that doesn't hold a charge has no value for its levels. A defect that is positive at mid-gap acts as a donor, and one that is negative as an acceptor, while a neutral one may still be a deep trap. There two charges are given where a level lies within 0.1 eV, and a neutral defect's spread carrier counts as given up. The screening length is 2π times the in-plane polarisability. One-electron levels are Kohn–Sham eigenvalues above that method's valence band, aligned by the far atoms with no charge correction. They're among the ten bands on either side of the last filled one, less those that spread over the cell. Without spin or spin–orbit coupling each holds two electrons. HSE06's solid reservoirs have r²SCAN+rVV10's cells, which are scaled to its own minimum unless they hold layers, chains or molecules. In a limit that is rich in one of the host's elements, the monolayer sets the other's, and no further compound is considered. A method in which the monolayer is unstable against its elements has no such limits. Heights count from the bent sheet, and nearest atoms are in Å from the defect's middle, with z along the normal. Moments are Hirshfeld's. A small v is a vacancy.", "notes": [], "host_values": {"lattice_constants_Å": {"HSE06": [3.598], "r²SCAN+rVV10": [3.577], "rev-vdW-DF2": [3.61]}, "bonds_in_HSE06_Å": {"Ga–S": [2.33], "Ga–Ga": [2.46]}, "band_gap_eV": {"HSE06": 3.24, "screened hybrid": 4.29, "r²SCAN+rVV10": 2.81, "rev-vdW-DF2": 2.43, "r²SCAN+rVV10 with spin–orbit coupling": 2.8, "G₀W₀ from r²SCAN, on HSE06's structure": 4.25}, "valence_band_from_the_vacuum_eV": {"HSE06": -6.78, "screened hybrid": -7.34, "r²SCAN+rVV10": -6.49, "rev-vdW-DF2": -6.45, "r²SCAN+rVV10 with spin–orbit coupling": -6.49}, "static_screening_length_in_r²SCAN+rVV10_Å": 32.8, "carriers_trapped_by_the_perfect_sheet": {"about": "In the same cells and methods, the sheet with no defect was searched for a pair of holes or of electrons that traps itself, from joined atoms and broken bonds, and in HSE06 for a single carrier, from a few distortions. A positive depth means that they are lower trapped than in the band, and a negative one that the state is metastable. No barrier to trapping was calculated, and none of this was checked against a measurement.", "states": [{"carriers": "two electrons", "structure_in_HSE06": "Of the host's atoms, these have drawn together: Ga–Ga from 4.36 to 2.71 Å. Of the host's atoms, these have drawn apart: Ga–S from 2.33 to 3.26 Å and Ga–S from 2.33 to 3.27 Å.", "transition": "(0/-2)", "below_the_conduction_band_eV": {"HSE06": -0.64, "screened hybrid": -0.13, "r²SCAN+rVV10": -0.77}}, {"carriers": "a hole", "structure_in_HSE06": "No bond is made or broken. The largest moment is 0.12 μB, on Ga.", "transition": "(+1/0)", "above_the_valence_band_eV": {"HSE06": -0.27, "screened hybrid": 0.25}}, {"carriers": "two holes", "structure_in_HSE06": "Of the host's atoms, these have drawn apart: Ga–Ga from 2.46 to 4.32 Å.", "transition": "(+2/0)", "above_the_valence_band_eV": {"HSE06": -0.43, "screened hybrid": 0.01, "r²SCAN+rVV10": -0.83}}]}, "formation_energy_eV_per_formula_unit": {"HSE06": -1.55, "r²SCAN+rVV10": -1.46, "rev-vdW-DF2": -1.28}}, "formation_energy_when_neutral_eV": {"from α-Sn, H₂ gas and solid Ga (Cmce)": {"HSE06": 1.67, "r²SCAN+rVV10": 1.61, "rev-vdW-DF2": 1.4}, "on the two limits": "They are lower bounds, since a guest's own compounds with the host's elements may form first, which can raise them by several eV.", "Ga-rich, with Sn from α-Sn and H from H₂ gas": {"HSE06": 1.67, "r²SCAN+rVV10": 1.61, "rev-vdW-DF2": 1.4}, "S-rich, with Sn from α-Sn and H from H₂ gas": {"HSE06": 0.12, "r²SCAN+rVV10": 0.14, "rev-vdW-DF2": 0.12}}, "energy_to_part_it_into_its_two_neutral_defects_eV": {"HSE06": 2.4, "r²SCAN+rVV10": 2.35, "rev-vdW-DF2": 2.2}, "charge_with_the_Fermi_level_at_mid_gap": {"HSE06": "0", "screened hybrid": "0", "r²SCAN+rVV10": "0", "rev-vdW-DF2": "0"}, "charges_stable_within_the_gap": {"HSE06": [2, 0], "screened hybrid": [2, 0, -1]}, "charge_transition_levels": [{"transition": "(+2/+1)", "caution": "Some of these results are doubtful; see the notes after them.", "from_the_vacuum_eV": {"HSE06": -6.26, "screened hybrid": -6.35, "r²SCAN+rVV10": -6.33, "rev-vdW-DF2": -6.43, "r²SCAN+rVV10 with spin–orbit coupling": -6.33}, "above_the_valence_band_eV": {"HSE06": 0.52, "screened hybrid": 0.99, "r²SCAN+rVV10": 0.17, "rev-vdW-DF2": 0.01, "r²SCAN+rVV10 with spin–orbit coupling": 0.16}, "below_the_conduction_band_eV": {"HSE06": 2.72, "screened hybrid": 3.31, "r²SCAN+rVV10": 2.64, "rev-vdW-DF2": 2.42, "r²SCAN+rVV10 with spin–orbit coupling": 2.64}, "notes_on_the_results": {"caution": ["At the charge +2 the same atoms were 0.4 eV lower as another defect, in r²SCAN+rVV10's rough search, which isn't counted. In HSE06 the charge +1 is never the lowest (negative U)."]}}, {"transition": "(+1/0)", "from_the_vacuum_eV": {"HSE06": -6.57, "screened hybrid": -6.64, "r²SCAN+rVV10": -6.61, "rev-vdW-DF2": -6.7, "r²SCAN+rVV10 with spin–orbit coupling": -6.6}, "above_the_valence_band_eV": {"HSE06": 0.21, "screened hybrid": 0.7, "r²SCAN+rVV10": -0.12, "rev-vdW-DF2": -0.25, "r²SCAN+rVV10 with spin–orbit coupling": -0.11}, "below_the_conduction_band_eV": {"HSE06": 3.03, "screened hybrid": 3.6, "r²SCAN+rVV10": 2.92, "rev-vdW-DF2": 2.68, "r²SCAN+rVV10 with spin–orbit coupling": 2.91}, "notes_on_the_results": {"caution": ["In HSE06 the charge +1 is never the lowest (negative U)."]}}, {"transition": "(0/-1)", "from_the_vacuum_eV": {"HSE06": -3.51, "screened hybrid": -3.54, "r²SCAN+rVV10": -3.55, "rev-vdW-DF2": -3.72, "r²SCAN+rVV10 with spin–orbit coupling": -3.56}, "above_the_valence_band_eV": {"HSE06": 3.26, "screened hybrid": 3.8, "r²SCAN+rVV10": 2.94, "rev-vdW-DF2": 2.73, "r²SCAN+rVV10 with spin–orbit coupling": 2.93}, "below_the_conduction_band_eV": {"HSE06": -0.03, "screened hybrid": 0.49, "r²SCAN+rVV10": -0.13, "rev-vdW-DF2": -0.3, "r²SCAN+rVV10 with spin–orbit coupling": -0.13}}, {"transition": "(-1/-2)", "from_the_vacuum_eV": {"HSE06": -3.01, "screened hybrid": -3.02, "r²SCAN+rVV10": -3.0, "rev-vdW-DF2": -3.3, "r²SCAN+rVV10 with spin–orbit coupling": -3.0}, "above_the_valence_band_eV": {"HSE06": 3.76, "screened hybrid": 4.31, "r²SCAN+rVV10": 3.49, "rev-vdW-DF2": 3.15, "r²SCAN+rVV10 with spin–orbit coupling": 3.49}, "below_the_conduction_band_eV": {"HSE06": -0.53, "screened hybrid": -0.02, "r²SCAN+rVV10": -0.69, "rev-vdW-DF2": -0.72, "r²SCAN+rVV10 with spin–orbit coupling": -0.69}, "notes_on_the_results": {"caution": ["In HSE06 and the screened hybrid the perfect sheet's own level for trapped electrons is deeper than this one or within 0.2 eV of it, so in this step the defect holds them little better, if at all."]}}, {"transition": "(+2/0)", "caution": "Some of these results are doubtful; see the notes after them.", "from_the_vacuum_eV": {"HSE06": -6.41, "screened hybrid": -6.49, "r²SCAN+rVV10": -6.47, "rev-vdW-DF2": -6.56, "r²SCAN+rVV10 with spin–orbit coupling": -6.47}, "above_the_valence_band_eV": {"HSE06": 0.36, "screened hybrid": 0.84, "r²SCAN+rVV10": 0.03, "rev-vdW-DF2": -0.12, "r²SCAN+rVV10 with spin–orbit coupling": 0.03}, "below_the_conduction_band_eV": {"HSE06": 2.88, "screened hybrid": 3.45, "r²SCAN+rVV10": 2.78, "rev-vdW-DF2": 2.55, "r²SCAN+rVV10 with spin–orbit coupling": 2.78}, "notes_on_the_results": {"caution": ["At the charge +2 the same atoms were 0.4 eV lower as another defect, in r²SCAN+rVV10's rough search, which isn't counted."]}}], "agreement_of_the_methods": "HSE06, r²SCAN+rVV10 and rev-vdW-DF2 agree on the sign of the formation energy from the elements, and span 0.27 eV, or 16% of the largest. HSE06, screened hybrid, r²SCAN+rVV10 and rev-vdW-DF2 agree on its charge at mid-gap. From the vacuum, the 4 functionals' (+2/+1) levels span 0.17 eV, or 5% of HSE06's gap. From the vacuum, the 4 functionals' (+1/0) levels span 0.13 eV, or 4% of HSE06's gap. From the vacuum, the 4 functionals' (0/-1) levels span 0.21 eV, or 6% of HSE06's gap. From the vacuum, the 4 functionals' (-1/-2) levels span 0.30 eV, or 9% of HSE06's gap. From the vacuum, the 4 functionals' (+2/0) levels span 0.15 eV, or 5% of HSE06's gap.", "states": [{"charge": 2, "method": "HSE06", "net_spin_μB": 0, "structure": "One Sn lies on a site of Ga, with 3 S at 2.43 (×2) and 2.45 Å and 1 Ga at 2.66 Å. One H lies 1.13 Å beyond the sheet's outer plane of atoms, in line with a site of S along the normal, with 1 S at 1.35 Å. The Sn and the H are 5.10 Å apart.", "Bader_charges_e": ["Sn +1.09", "H +0.11"], "one_electron_levels_in_the_gap_eV": {"HSE06": ["2.60: empty, 48% on Ga, 36% on S, 13% on Sn", "2.85 (×2): empty, 46% on S, 38% on Ga, 16% on Sn", "3.03: empty, 58% on Ga, 38% on S", "3.10: empty, 59% on Ga, 37% on S", "3.15: empty, 64% on Ga, 35% on S"], "r²SCAN+rVV10 with spin–orbit coupling": ["2.12 (×2): empty", "2.31 (×2): empty", "2.38 (×2): empty", "2.57 (×2): empty", "2.63 (×2): empty", "2.66 (×2): empty"]}, "charge_correction_eV": 3.19, "nearest_atoms": ["Sn 0.93 0.54 1.22", "H -0.93 -0.54 -3.40", "S -0.92 -0.53 -2.05", "S -0.97 -0.56 2.30", "S 0.90 2.69 2.35", "S 2.78 -0.56 2.35", "Ga 1.07 0.62 -1.43", "Ga -0.90 -2.86 -1.16", "Ga -2.93 0.65 -1.16"], "next_states_found": [{"higher_by_eV": {"HSE06": 0.13}, "net_spin_μB": 0, "structure": "One Sn lies 0.11 Å inwards and 0.23 Å sideways from a site of Ga, with 3 S at 2.43 (×2) and 2.57 Å and 1 Ga at 2.71 Å. One H lies 1.15 Å beyond the sheet's outer plane of atoms, in line with a site of S along the normal, with 1 S at 1.35 Å. The Sn and the H are 3.22 Å apart."}]}, {"charge": 1, "method": "HSE06", "net_spin_μB": 1, "structure": "One Sn lies 0.16 Å inwards from a site of Ga, with 2 S at 2.47 Å and 1 Ga at 2.68 Å. From it, that site's other neighbours are 1 S at 2.97 Å. One H lies 1.26 Å beyond the sheet's outer plane of atoms, leaning from its nearest atom, with 1 S at 1.36 Å. The Sn and the H are 4.33 Å apart.", "largest_moments_μB": ["Sn 0.42", "Ga 0.10", "S 0.10", "S 0.05", "S 0.05", "H 0.05"], "Bader_charges_e": ["Sn +0.75", "H +0.05"], "one_electron_levels_in_the_gap_eV": {"HSE06": ["0.52: up, filled, 37% on S, 35% on Sn, 22% on Ga, 5% on H", "2.95: up, empty, 46% on Ga, 37% on S, 16% on Sn", "3.07: up, empty, 48% on Ga, 42% on S, 10% on Sn", "1.74: down, empty, 36% on Sn, 33% on S, 25% on Ga, 6% on H", "3.04: down, empty, 50% on Ga, 37% on S, 13% on Sn"], "r²SCAN+rVV10 with spin–orbit coupling": ["0.42: filled", "1.28: empty", "2.48: empty", "2.56: empty", "2.62: empty", "2.69: empty"]}, "charge_correction_eV": 0.81, "nearest_atoms": ["Sn 1.51 0.87 1.05", "H -1.51 -0.87 3.62", "S -0.64 -0.37 2.70", "S 1.51 3.00 2.30", "S 3.35 -0.19 2.30", "Ga 1.57 0.91 -1.63", "S -2.18 -3.38 2.33", "S -4.02 -0.20 2.33", "Ga -0.38 -2.32 1.34", "Ga -2.20 0.83 1.34"], "next_states_found": [{"higher_by_eV": {"HSE06": 0.26}, "net_spin_μB": 1, "structure": "One Ga lies 1.86 Å outwards from a site of Ga, with 1 H at 1.53 Å and 3 S at 2.31 and 2.33 (×2) Å. One Sn lies 0.48 Å inwards and 0.06 Å sideways from a site of Ga, with 3 S at 2.52 Å. One H lies 2.30 Å beyond the sheet's outer plane of atoms, with 1 Ga at 1.53 Å. The two sites are 2.46 Å apart, one above the other. The Sn and the H are 5.35 Å apart."}, {"higher_by_eV": {"HSE06": 0.41}, "net_spin_μB": 1, "structure": "One Sn lies 0.05 Å inwards and 0.14 Å sideways from a site of Ga, with 3 S at 2.48 (×2) and 2.61 Å and 1 Ga at 2.69 Å. One H lies 1.10 Å beyond the sheet's outer plane of atoms, in line with a site of S along the normal, with 1 S at 1.35 Å. The sheet bends by 0.2 Å across the cell. The Sn and the H are 4.95 Å apart."}]}, {"charge": 0, "method": "HSE06", "net_spin_μB": 0, "structure": "One Ga lies 1.83 Å outwards from a site of Ga, with 1 H at 1.55 Å and 3 S at 2.33 Å. One Sn lies 0.40 Å inwards from a site of Ga, with 3 S at 2.58 Å. One H lies 2.31 Å beyond the sheet's outer plane of atoms, in line with a site of Ga along the normal, with 1 Ga at 1.55 Å. The two sites are 2.46 Å apart, one above the other. The Sn and the H are 5.44 Å apart.", "Bader_charges_e": ["Ga +1.31", "Sn +0.97", "H -0.32"], "one_electron_levels_in_the_gap_eV": {"HSE06": [], "r²SCAN+rVV10 with spin–orbit coupling": ["2.73 (×2): empty"]}, "nearest_atoms": ["Ga 0.00 -0.01 -3.09", "Sn 0.00 0.00 0.81", "H 0.00 0.01 -4.63", "S 1.93 -1.12 -2.42", "S 0.00 2.22 -2.41", "S -1.93 -1.12 -2.42", "S -1.82 -1.05 2.31", "S 1.82 -1.05 2.31", "S 0.00 2.10 2.31", "Ga 1.78 -3.12 -1.25", "Ga -1.78 -3.12 -1.25", "Ga -3.59 0.02 -1.25", "Ga -1.81 3.10 -1.24", "Ga 3.59 0.02 -1.24", "Ga 1.81 3.10 -1.24", "Ga 1.81 -3.11 1.23", "Ga -1.81 -3.11 1.22", "Ga -1.79 3.12 1.23", "Ga 3.60 -0.02 1.23", "Ga 1.79 3.12 1.23", "Ga -3.60 -0.02 1.22"], "next_states_found": [{"higher_by_eV": {"HSE06": 0.66}, "net_spin_μB": 0, "structure": "One Sn lies 0.08 Å inwards and 0.21 Å sideways from a site of Ga, with 2 S at 2.53 Å and 1 Ga at 2.63 Å. From it, that site's other neighbours are 1 S at 3.04 Å. One H lies 1.27 Å beyond the sheet's outer plane of atoms, leaning from its nearest atom, with 1 S at 1.37 Å. The sheet bends by 0.2 Å across the cell. The Sn and the H are 4.41 Å apart."}]}, {"charge": -1, "method": "HSE06", "net_spin_μB": 1, "structure": "One Ga lies 1.84 Å outwards from a site of Ga, with 1 H at 1.55 Å and 3 S at 2.33 Å. One Sn lies 0.62 Å inwards and 0.34 Å sideways from a site of Ga, with 2 S at 2.61 Å. From it, that site's other neighbours are 1 S at 3.04 Å. One H lies 2.32 Å beyond the sheet's outer plane of atoms, in line with a site of Ga along the normal, with 1 Ga at 1.55 Å. The two sites are 2.46 Å apart, one above the other. The Sn and the H are 5.24 Å apart.", "largest_moments_μB": ["Sn 0.36", "S 0.09", "Ga 0.06", "Ga 0.06", "Ga 0.05", "Ga 0.05"], "Bader_charges_e": ["Ga +1.31", "Sn +0.68", "H -0.35"], "one_electron_levels_in_the_gap_eV": {"HSE06": ["0.04: up, filled, 65% on S, 35% on Ga", "0.08: up, filled, 65% on S, 33% on Ga", "2.34: up, filled, 34% on S, 33% on Sn, 32% on Ga", "0.05 (×2): down, filled, 65% on S, 34% on Ga", "0.13: down, filled, 66% on S, 26% on Ga, 8% on Sn", "3.20: down, empty, 48% on Ga, 37% on S, 15% on Sn"], "r²SCAN+rVV10 with spin–orbit coupling": ["0.04 (×3): filled", "0.08: filled", "0.12: filled", "2.21: filled", "2.77: empty"]}, "charge_correction_eV": 0.78, "nearest_atoms": ["Ga 0.09 -0.05 -3.07", "Sn -0.22 0.13 0.61", "H 0.06 -0.03 -4.62", "S 2.03 -1.17 -2.47", "S 0.08 2.19 -2.42", "S -1.86 -1.17 -2.43", "S -1.75 -1.11 2.33", "S 0.08 2.07 2.33", "S 1.90 -1.10 2.41", "Ga -1.70 3.05 1.25", "Ga -3.50 -0.05 1.25", "Ga 3.58 -0.10 1.28", "Ga 1.88 -3.06 1.28", "Ga -3.47 -0.01 -1.20", "Ga -1.73 3.01 -1.19", "Ga 3.63 -0.04 -1.20", "Ga 1.85 -3.13 -1.20", "Ga -1.73 -3.14 1.24", "Ga 1.85 3.07 1.25", "Ga 1.88 3.05 -1.22", "Ga -1.70 -3.16 -1.23"]}, {"charge": -2, "method": "HSE06", "net_spin_μB": 0, "structure": "One Ga lies 1.87 Å outwards and 0.07 Å sideways from a site of Ga, with 1 H at 1.56 Å and 3 S at 2.31 (×2) and 2.37 Å. One Ga lies 0.41 Å inwards and 0.95 Å sideways from a site of Ga, with 2 S at 2.37 Å, 1 Ga at 2.41 Å and 1 Sn at 2.82 Å. From it, that site's other neighbours are 1 S at 3.45 Å. One Sn lies 0.70 Å inwards and 0.30 Å sideways from a site of Ga, with 2 S at 2.60 and 2.62 Å and 1 Ga at 2.82 Å. From it, that site's other neighbours are 1 S at 3.28 Å. One H lies 2.35 Å beyond the sheet's outer plane of atoms, in line with a site of Ga along the normal, with 1 Ga at 1.56 Å. The Sn and the H are 5.18 Å apart.", "Bader_charges_e": ["Ga +1.30", "Ga +0.54", "Sn +0.66", "H -0.37"], "one_electron_levels_in_the_gap_eV": {"HSE06": ["0.05 (×2): filled, 64% on S, 34% on Ga", "0.08: filled, 64% on S, 35% on Ga", "0.12: filled, 65% on S, 34% on Ga", "0.25: filled, 69% on S, 29% on Ga", "1.83: filled, 42% on Ga, 35% on S, 23% on Sn"], "r²SCAN+rVV10 with spin–orbit coupling": ["0.04 (×4): filled", "0.10 (×4): filled", "0.30 (×2): filled", "1.72 (×2): filled"]}, "charge_correction_eV": 3.13, "nearest_atoms": ["Ga 0.68 -0.90 -3.11", "Ga -1.10 1.28 -0.84", "Sn 0.37 -0.72 0.51", "H 0.62 -0.99 -4.66", "S -1.20 -1.92 2.20", "S 0.60 1.32 -2.50", "S 2.61 -2.05 -2.52", "S 0.61 1.18 2.31", "S -2.97 1.14 -2.28", "S -1.29 -2.02 -2.43", "Ga -1.16 2.38 1.30", "S -1.19 4.35 -2.40", "S 2.56 -2.02 2.57", "Ga -3.02 -0.93 -1.27", "Ga -2.99 -0.88 1.19", "Ga 4.10 -0.97 1.32", "Ga 2.43 -3.87 1.32", "Ga 0.50 5.29 -1.28", "Ga -2.87 5.30 -1.27", "Ga 4.14 -0.90 -1.17", "Ga 2.39 -3.95 -1.17", "Ga -4.73 2.21 -1.22", "Ga 2.35 2.20 1.23", "Ga 2.38 2.19 -1.25", "Ga -1.19 -3.99 1.20", "Ga -1.16 -4.02 -1.26"], "next_states_found": [{"higher_by_eV": {"HSE06": 0.17}, "net_spin_μB": 0, "structure": "One Ga lies 1.86 Å outwards and 0.07 Å sideways from a site of Ga, with 1 H at 1.56 Å and 3 S at 2.32 and 2.34 (×2) Å. One Sn lies 0.87 Å inwards and 0.53 Å sideways from a site of Ga, with 2 S at 2.65 Å. From it, that site's other neighbours are 1 S at 3.53 Å. One H lies 2.35 Å beyond the sheet's outer plane of atoms, in line with a site of Ga along the normal, with 1 Ga at 1.56 Å. The two sites are 2.46 Å apart, one above the other. The Sn and the H are 5.03 Å apart."}]}], "lowest_neutral_shapes_of_the_search": [{"method": "r²SCAN+rVV10, roughly, in the small cell", "above_the_lowest_eV": 0.0, "net_spin_μB": 0, "structure": "One Ga lies 1.84 Å outwards from a site of Ga, with 1 H at 1.54 Å and 3 S at 2.32 Å. One Sn lies 0.43 Å inwards from a site of Ga, with 3 S at 2.58 Å. One H lies 2.30 Å beyond the sheet's outer plane of atoms, in line with a site of Ga along the normal, with 1 Ga at 1.54 Å. The two sites are 2.44 Å apart, one above the other. The Sn and the H are 5.39 Å apart."}, {"method": "r²SCAN+rVV10, roughly, in the small cell", "above_the_lowest_eV": 1.14, "net_spin_μB": 0, "structure": "One S lies 0.82 Å outwards and 0.82 Å sideways from a site of S, with 1 H at 1.35 Å and 2 Ga at 2.42 Å. One Sn lies 0.17 Å inwards and 0.24 Å sideways from a site of Ga, with 2 S at 2.54 Å and 1 Ga at 2.59 Å. One H lies 0.97 Å outwards and 0.52 Å sideways from a site of S, with 1 S at 1.35 Å. The two sites are 2.33 Å apart. The Sn and the H are 2.61 Å apart."}, {"method": "r²SCAN+rVV10, roughly, in the small cell", "above_the_lowest_eV": 1.2, "net_spin_μB": 0, "structure": "One Sn lies 0.74 Å outwards from a site of Ga, with 1 H at 1.73 Å, 3 S at 2.51 Å and 1 Ga at 2.83 Å. One H lies 2.47 Å outwards from a site of Ga, with 1 Sn at 1.73 Å. The Sn and the H are 1.73 Å apart."}, {"method": "r²SCAN+rVV10, roughly, in the small cell", "above_the_lowest_eV": 1.86, "net_spin_μB": 0, "structure": "One S lies 1.18 Å outwards and 0.44 Å sideways from a site of S, with 1 H at 1.36 Å and 1 Ga at 2.24 Å. From it, that site's other neighbours are 2 Ga at 3.08 Å. One Sn lies 0.26 Å inwards and 0.16 Å sideways from a site of Ga, with 3 S at 2.46 and 2.50 (×2) Å and 1 Ga at 2.80 Å. One H lies 2.18 Å outwards and 1.34 Å sideways from a site of S, with 1 S at 1.36 Å. The two sites are 4.07 Å apart. Of the host's atoms, these have drawn together: Ga–Ga from 3.58 to 2.75 Å. The Sn and the H are 5.45 Å apart."}], "run_times": ["r²SCAN+rVV10 single point in our DFT code (48 atoms): 14 s on 4 vCPUs (AMD EPYC).", "r²SCAN+rVV10 rough relaxations of the search, up to eight in turn, in our DFT code, 17 runs (49 atoms): 31 to 1,432 s each on 4 vCPUs (AMD EPYC 9755).", "relaxations with a learned potential, and not DFT (49 atoms): 11 s on one shared H100.", "r²SCAN+rVV10 single point in our DFT code, 7 runs (144 to 145 atoms): 40 to 272 s each on 16 vCPUs (AMD EPYC, AMD EPYC 9755).", "r²SCAN+rVV10 relaxation in our DFT code, 8 runs (145 atoms): 179 to 530 s each on 16 vCPUs (AMD EPYC 9755).", "HSE06 single point in our DFT code (144 atoms): 17 s on one H200.", "HSE06 relaxation in our DFT code, 16 runs (145 atoms): 14 to 46 s each on one H100.", "HSE06 search for a lower electronic state in our DFT code, 5 runs (145 atoms): 46 to 62 s each on one H100.", "r²SCAN+rVV10 search for a lower electronic state in our DFT code, 4 runs (145 atoms): 359 to 590 s each on 16 vCPUs (AMD EPYC 9755).", "screened hybrid single point in our DFT code (144 atoms): 36 s on one H200.", "screened hybrid single point with a search for a lower electronic state in our DFT code, 5 runs (145 atoms): 56 to 150 s each on one H100.", "rev-vdW-DF2 single point in our DFT code (144 atoms): 67 s on 16 vCPUs (AMD EPYC).", "rev-vdW-DF2 relaxation with a search for a lower electronic state in our DFT code, 5 runs (145 atoms): 230 to 570 s each on 16 vCPUs (AMD EPYC 9755).", "r²SCAN+rVV10 spin–orbit single point in our DFT code (144 atoms): 14 s on one H200.", "r²SCAN+rVV10 spin–orbit single point with a search for a lower electronic state in our DFT code, 5 runs (145 atoms): 15 to 41 s each on one H100.", "r²SCAN+rVV10 search for a lower electronic state in our DFT code, in which at least one calculation stopped for want of memory (145 atoms): 491 s on 16 vCPUs (AMD EPYC 9755).", "r²SCAN+rVV10 search for a lower electronic state in our DFT code (145 atoms): 18 s on one H100."]}